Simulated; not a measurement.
{"formula": "MgTi0.5Cr1.5O4", "space_group": "C2/m", "property": "random alloy", "of": {"alloy": "Mg(Ti1-xCrx)2O4", "x": 0.75}, "method": {"name": "r²SCAN+U (U = 1 eV on Cr and 1.4 eV on Ti) on a special quasirandom cell of 56 atoms, at 0 K and without the entropy of mixing; the gap is HSE06's without spin–orbit coupling, from that cell's highest filled level to its lowest empty one", "program": "The DFT code, and icet 4.0 for the arrangement", "known_error": "In our tests on 44 magnetic insulators of 3d metals, HSE06 missed the measured gap, mostly an edge of absorption, by 0.7 eV on average, and was usually too wide."}, "notes": ["The gap is that of one small arrangement, whose outermost levels may lie on a few atoms, so it can differ in a larger cell.", "HSE06 can hold up the moments of an open d shell, and open a false gap in a compound that is really a metal, or make a real gap far too wide.", "r²SCAN+U can choose the wrong magnetic order for an end member, or give one to a crystal that really has none.", "The cell holds only 4 Ti atoms, so it is a rough stand-in for a random alloy.", "The distances are means over each shared site's 6 nearest atoms.", "Ti could take 3 kinds of site, and which it prefers wasn't sought.", "The formation energy is relative to hcp Mg, Cr's fitted energy, Ti's fitted energy and O₂'s fitted energy."], "caution": "Some of these results are doubtful; see the notes after them.", "values": {"band_gap_eV": 2.41, "mixing_energy_meV_per_atom": 6.4, "interaction_parameter_eV_per_shared_site": 0.119, "formation_energy_eV_per_atom": -2.742, "net_spin_moment_μB_per_atom": null, "mean_sizes_of_spin_moments_in_atomic_spheres_μB": {"Cr": 2.43, "Ti": 0.67}, "density_g_per_cm3": 4.26, "volume_Å3_per_atom": 10.59, "volume_above_vegards_law_percent": 0.0, "mean_nearest_neighbour_distances_Å": {"Ti–O": 2.06, "Cr–O": 2.0}}, "structure": {"cell": {"a": 10.276, "b": 5.949, "c": 5.924, "beta": 125.06}, "sites": [["Mg", "4i", 0.3756, 0, 0.6266], [{"Ti": 0.25, "Cr": 0.75}, "2a", 0, 0, 0], [{"Ti": 0.25, "Cr": 0.75}, "2c", 0, 0, 0.5], [{"Ti": 0.25, "Cr": 0.75}, "4e", 0.25, 0.25, 0], ["O", "4i", 0.2377, 0, 0.7588], ["O", "4i", 0.2386, 0, 0.2177], ["O", "8j", 0.0108, 0.2303, 0.7651]], "relaxed_in": "r²SCAN+U", "starting_structure": "one between the relaxed MgTi2O4 and MgCr2O4, both begun in the structure of MgTi2O4, which is a calculated one from the Materials Project"}, "ground_state": {"method": "r²SCAN+U", "program": "dft", "energy_above_hull_meV_per_atom": 16}, "notes_on_the_results": {"notes": ["Among measured and predicted phases the hull is of MgCr2O4 (Fd-3m), MgTiO3 (R-3), MgTi11O20 (Cm) and Cr, and lies 10 meV per atom below the end members in this structure, from which the mixing energy is taken.", "The cell's spins were started in the antiferromagnetic order that was found for MgCr2O4, with its ions' orbitals filled as in the end members. No other start was tried, so a lower state may exist, and a real alloy's spins may be disordered. The mixing energy is taken from each end member's own lowest state, which for MgTi2O4 is antiferromagnetic.", "The cell's net moment of 0.07 μB per atom doesn't count as a value, since it depends on how this one arrangement shares the atoms between the two directions of spin.", "A U can give moments to a compound with one d electron that really has none, as it does the metal SrVO₃, and VO₂, whose ions really pair. An end member here has similarly small moments, so the alloy's values may share that doubt.", "The structure is the supercell's average, in MgTi2O4's symmetry, and the atoms lie up to 0.09 Å from its sites. A learned potential took the relaxation's first steps, and DFT finished it.", "The lowest calculated mixture of competing phases rests on the fitted energy of Cr, with which that metal's compounds are usually off by 0.1 eV for each of its atoms, and seldom by over 0.3. Alloys and other metal-rich compounds of Cr are left out in r²SCAN+U, and one of them might lower the mixture."]}, "run_times": {"this_property": ["r²SCAN+U single point (14 atoms, 4×4×4 k-mesh, spin-polarised): 35 s on 4 vCPUs (AMD EPYC 9R45).", "r²SCAN+U search for the lowest filling of the orbitals, 3 runs (spin-polarised, light settings): from 44 s (28 atoms, 8 k-points) to 4.5 min (14 atoms, 16 k-points) on 4 vCPUs, summing to 7.4 min.", "r²SCAN+U single point, 4 runs (14 atoms): from 13 s (5×5×5 k-mesh, light settings) to 45 s (4×4×4 k-mesh, spin-polarised) on 4 vCPUs, summing to 1.9 min.", "r²SCAN+U single point, 13 runs (spin-polarised): from 9 s (28 atoms, 18 k-points, light settings) to 40 s (14 atoms, 6×6×6 k-mesh) on 16 vCPUs, summing to 3.8 min.", "r²SCAN+U relaxation, 4 runs (spin-polarised): from 23 s (14 atoms, 6×6×6 k-mesh, 2 steps) to 83 s (28 atoms, 108 k-points, 7 steps) on 16 vCPUs, summing to 3.1 min.", "r²SCAN+U relaxation (14 atoms, 5×5×5 k-mesh, spin-polarised, 22 steps): 6.3 min on 4 vCPUs (Intel Xeon 6975P-C).", "r²SCAN+U single point with band energies, 3 runs (28 atoms, 108 k-points, spin-polarised): from 43 s (bands at 15 k-points) to 94 s (bands at 239 k-points) on 16 vCPUs, summing to 3.2 min.", "The learned potential PET-OMat, first guess at the structure, which DFT may not use (28 atoms): 16 s on 4 vCPUs (AMD EPYC).", "r²SCAN+U single point, 25 runs (spin-polarised): from 7 s (28 atoms, 36 k-points, light settings) to 8.8 min (56 atoms, 96 k-points) on 16 vCPUs, summing to 13 min.", "r²SCAN+U single point, 4 runs (28 atoms, light settings): from 15 s (36 k-points) to 37 s (36 k-points, spin-polarised) on 4 vCPUs (Intel Xeon), summing to 1.7 min.", "r²SCAN+U relaxation, 8 runs (spin-polarised): from 18 s (28 atoms, 150 k-points, 2 steps) to 5.5 min (56 atoms, 36 k-points, 7 steps) on 16 vCPUs (AMD EPYC), summing to 8.5 min.", "r²SCAN+U single point with band energies, 5 runs (spin-polarised): from 12 s (28 atoms, 150 k-points, bands at 19 k-points) to 10 min (56 atoms, 96 k-points, bands at 29 k-points) on 16 vCPUs (AMD EPYC), summing to 21 min.", "The learned potential PET-OMat, relaxations of the shaken end members, with the choice of their supercell (56 atoms): 49 s on 4 vCPUs (AMD EPYC).", "icet and the learned potential PET-OMat, search for a special quasirandom structure, and its relaxation to start DFT from (56 atoms): 45 s on 4 vCPUs (AMD EPYC).", "r²SCAN+U relaxation, unconverged, 2 runs (56 atoms, 36 k-points, spin-polarised, 7 steps): 6.8 to 8.7 min each on 16 vCPUs (AMD EPYC).", "HSE06 single point with band energies (56 atoms, 18 k-points, bands at 1 k-point, spin-polarised): 6.0 min on 32 vCPUs (Intel Xeon).", "Together these used 23 vCPU-hours.", "Its runs, timed or not, include those on its pure end members."]}}